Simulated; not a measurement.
{"formula": "Am2Bi", "space_group": "I4/mmm", "property": "Bader charges", "method": {"name": "r²SCAN+rVV10, with Bader's analysis of the density", "program": "our DFT code", "known_error": "In our tests on over 100 crystals, our DFT code's and VASP's mean charges of an element differed by 0.01 e in the median, and by about 0.3 e at most, in perchlorates, where our DFT code's match a calculation with all the electrons."}, "notes": ["Sites are numbered by element in the order of the structure's list, and are given only where an element's atoms differ by 0.05 e or more.", "A Bader charge is not an oxidation state: in a salt it's usually smaller, and in an alloy it also counts how the atoms share the space.", "Our own script averages the atoms' charges, and gives any maximum of the density on a bond between two like atoms of a non-metal or metalloid to those atoms.", "Electrons between the atoms, as in an electride, count as an atom's unless the density has a maximum there.", "The values leave out spin–orbit coupling.", "The remaining notes are on the crystal's structure and ground state.", "Nearly all the compounds of Am from which the hull is built are copies of like elements' compounds, so a missing competing phase is likelier than usual.", "A partly filled 5f shell has several states in r²SCAN, and a calculation can end in one that is up to 0.1 eV per atom above the lowest, with another gap and another ranking of the magnetic orders. In our tests, r²SCAN's volumes for metals with moments on americium ran from 4 to 15% too large. In our tests against measurement, r²SCAN bound trivalent americium too weakly, by about 0.8 eV for each Am atom, and tetravalent by 0.4. So it can make americium divalent where it really isn't.", "The ground state's moments on americium are the spins alone, without the orbital moments that spin–orbit coupling brings. In trivalent americium, the usual kind, the orbital moment cancels the spin, so americium may really have no moment.", "DFT can miss strong correlation in the 5f bands of americium, so the real states at the Fermi level may be quite different.", "r²SCAN+rVV10 can give a metal moments that are too large, or that the real one lacks, and can choose the wrong order."], "caution": "The crystal's structure or ground state is in some doubt; see the notes after the results.", "values": {"mean_charges_e": {"Am": 0.78, "Bi": -1.56}, "charges_of_unlike_sites_e": {"Am1": 0.53, "Am2": 1.03}, "mean_basin_volumes_Å3": {"Am": 27.4, "Bi": 41.6}}, "structure": {"cell": {"a": 4.714, "c": 17.371}, "sites": [["Am", "4c", 0, 0.5, 0], ["Am", "4e", 0, 0, 0.1717], ["Bi", "4e", 0, 0, 0.36]], "relaxed_in": "r²SCAN+rVV10", "starting_structure": "a guess, made by putting other elements into another crystal's structure, with its cell estimated from like compounds, by learned potentials and a fit to DFT's volumes"}, "ground_state": {"method": "r²SCAN+rVV10", "program": "our DFT code", "energy_above_hull_meV_per_atom": 0, "magnetic_order": "ferromagnetic"}, "notes_on_the_results": {"notes": ["The remaining notes are on the crystal's structure and ground state.", "Spin–orbit coupling takes the ground state's density of states at the Fermi level from 0.55 to 0.99 per eV per atom. So large a change may come from a sharp peak, and is then unreliable."]}, "run_times": {"this_property": ["Our DFT code, r²SCAN+rVV10 single point with Bader charges (6 atoms, 512 k-points, spin-polarised): 38 s on 16 vCPUs (Intel Xeon)."]}}